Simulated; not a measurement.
{"formula": "Mg6GaSn2", "space_group": "Immm", "property": "electric field gradients and quadrupole couplings", "method": {"name": "r²SCAN", "program": "dft", "known_error": "In our tests on 74 crystals, 83 quadrupole couplings of various elements lay typically 10% from the measured ones, and within 25% four times in five, though small ones can be far off."}, "notes": ["The gradients are for atoms at rest. Vzz is the tensor's principal value of largest size. A coupling is the size of eQVzz/h, for the isotope's tabulated quadrupole moment Q (Stone, IAEA, INDC(NDS)-0833, 2021). A site's number counts its element's sites in the structure's order.", "Spin–orbit coupling is left out, which can move the gradients at and beside Sn. In our tests it moved some heavy elements' by next to nothing, and Bi's in Bi₂Se₃ by over half."], "caution": "Some of these results are doubtful; see the notes after them.", "values": {"sites": {"Mg1": {"Vzz_1e21_V_per_m2": -0.3, "asymmetry": 0.69, "isotope": "25Mg", "quadrupole_coupling_size_MHz": 1.46, "highest_NQR_line_MHz": 0.407}, "Mg2": {"Vzz_1e21_V_per_m2": -0.43, "asymmetry": 0.2, "isotope": "25Mg", "quadrupole_coupling_size_MHz": 2.05, "highest_NQR_line_MHz": 0.61}, "Ga": {"Vzz_1e21_V_per_m2": 1.81, "asymmetry": 0.73, "Vzz_axis": "along a", "isotope": "69Ga", "quadrupole_coupling_size_MHz": 7.48, "highest_NQR_line_MHz": 4.06}, "Sn": {"Vzz_1e21_V_per_m2": -1.92, "asymmetry": 0.39}}}, "structure": {"cell": {"a": 4.702, "b": 6.666, "c": 14.146}, "sites": [["Mg", "4g", 0, 0.2349, 0], ["Mg", "8l", 0, 0.2587, 0.3406], ["Ga", "2b", 0, 0.5, 0.5], ["Sn", "4j", 0.5, 0, 0.3336]], "relaxed_in": "r²SCAN", "starting_structure": "a calculated one, made by putting other elements into a structure from the Materials Project or the Crystallography Open Database and relaxing it with the learned potential PET-OMat"}, "ground_state": {"method": "r²SCAN", "program": "dft", "energy_above_hull_meV_per_atom": 22, "magnetic_order": "none"}, "notes_on_the_results": {"notes": ["At Ga, a coarser mesh of k-points changes the gradient by 10%.", "By Löwdin's projections, Ga's p orbital along the axis of Vzz holds 1.33 electrons, and the two across it 1.38 each on average. These counts move charge from anions to cations, so they compare only between sites with like neighbours, and to about 0.03 electron. In our tests an imbalance of under 0.2 electron followed the gradient poorly.", "At Mg1, Mg2 and Sn, a coarser mesh of k-points may change the gradient by up to a quarter, or by 0.04 × 10²¹ V/m² where it is small."]}, "run_times": {"this_property": ["r²SCAN single point with electric field gradients, 2 runs (9 atoms): 9 s (960 k-points) and 19 s (2,000 k-points) on 16 vCPUs (AMD EPYC).", "r²SCAN single point (9 atoms, 432 k-points): 21 s on 4 vCPUs (AMD EPYC).", "Together these used 8.9 vCPU-minutes."]}}